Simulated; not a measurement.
{"material": "A free film of monoclinic (P2₁/c) Hf0.5Zr0.5O2 with (111) faces, 5 layers of cations thick, at its crystal's own lattice, with 1 × (O replaced by 2 Cl) on each face of the cell", "series": ["A free film of monoclinic (P2₁/c) Hf0.5Zr0.5O2 with (111) faces, 5 layers of cations thick, at its crystal's own lattice, with both faces ended alike. What changes is the ending.", "A free film of a compound in the phase monoclinic (P2₁/c) with (111) faces, 5 layers of cations thick, at its crystal's own lattice, with 1 × (O replaced by 2 Cl) on each face of the cell. What changes is the compound.", "A free film of Hf0.5Zr0.5O2 with faces that come from the fluorite cube's {111}, 5 layers of cations thick, at its crystal's own lattice, with 1 × (O replaced by 2 Cl) on each face of the cell. What changes is the phase and its face."], "method": "Plane-wave PAW DFT in VASP 6.6.1, with static nuclei and a 600 eV cutoff, on a neutral periodic film of Zr10Hf10O38Cl4 with 14 Å of vacuum and a dipole correction. It was cut from the crystal's r²SCAN+rVV10 structure (indexed on a cell of 5.107, 5.209 and 5.268 Å at 90.0°, 99.2° and 90.0°), with a face of 7.295 × 7.409 Å at 115.0°. Hf and Zr fill alternate planes, which cross the film. Energies are on a 1×2 k-mesh that is shifted off Γ. Levels are on a 2×2 one with Γ, which can miss a band's edge, and so are HSE06's energies, as differences from r²SCAN+rVV10's. One-shot HSE06 is HSE06's energy and levels on r²SCAN+rVV10's orbitals, without self-consistency. There is no vibrational energy, substrate or electrode. The learned potential PET-MAD, with an electrostatic term of ours, relaxed 858 arrangements of a face on 1 cut of the crystal, with the inside held, and then 42 whole films. It also relaxed 8 starts made from the forms that like films take at another thickness or strain, in a smaller cell or in a like compound, or from its own with Hf and Zr exchanged. With steps from PET-MAD, r²SCAN+rVV10 relaxed 8 structures, and this is the lowest that keeps the phase. The others ended +0.00, +0.00, +0.00, +0.12, +0.12, +0.14 and +0.23 eV from it. No larger cell was searched, and no other phase unless this film or a like one fell into it. Every atom was free, with no symmetry. The other functionals' values are single points on that structure and on its crystal's. By our own marks, a film keeps its phase if at most a twentieth of its middle layers' bonds break, as few are new, and as vectors they lie within 0.42 Å of the crystal's on average. A bond that moves by over 1.2 Å counts as broken.", "known_errors": ["We have no measured energy for this sort of ending.", "The crystals' ionisation energies in HSE06, one-shot or self-consistent, against 9 from photoemission on oxides and GaN: 7% off on average (our mark is 10%), and 3 are too large in size; the changes between them are 71% off (mark 50%), and 24 of 27 go the right way. This missed our marks.", "A search with twice the effort, from another seed, found a lower form, by over 0.02 J/m², in 3 of 34 films with an ending or moved ions that keep their phase. The largest gain was 0.09 J/m², or 8% of their mean surface energy.", "The records give the forms so found, but a film with no such start may have missed as much.", "In PBEsol, Quantum ESPRESSO's energies for each area differ from VASP's by 1.1% on average, in 82 of our bare films.", "On average over the 306 of our bare Hf0.5Zr0.5O2 films that had both, one-shot HSE06 differs from self-consistent HSE06 by 0.2% in the energy for each area, +0.05 eV (+0.6%) in the ionisation energy and +0.13 eV (+2.4%) in the gap."], "thickness_at_the_crystal's_density_nm": 1.41, "r²SCAN+rVV10_phase": "Of the 56 bonds that its middle has as cut, it has broken 0, and it has made 0 new. As vectors they lie 0.03 Å from the crystal's. The coordination there is 6.7. So it keeps its phase.", "energies": {"about": "The film's energy over that of its crystal and the gases, for the area of its two faces, so it's their mean. The cell takes up 4 HCl and gives off 2 H2O, as free molecules at 0 K.", "surface_energy_J_per_m2": {"r²SCAN+rVV10": 1.062, "r²SCAN": 0.911, "PBEsol": 0.865, "LDA": 1.002, "one-shot HSE06": 0.841, "spread_as_percent_of_the_main_value": 21}, "the_compound's_usual_phase": "monoclinic (P2₁/c)", "the_film's_energy_over_that_phase's_crystal_and_the_gases_meV_per_cation": {"r²SCAN+rVV10": 324.6, "r²SCAN": 278.6, "PBEsol": 264.4, "LDA": 306.5, "one-shot HSE06": 257.3}, "coverage": "2.04 × (O replaced by 2 Cl) per nm²", "energy_of_the_change_from_the_bare_film_eV": {"for": "each (O replaced by 2 Cl)", "r²SCAN+rVV10": -1.779, "r²SCAN": -1.527, "PBEsol": -1.451, "LDA": -1.761, "one-shot HSE06": -1.383, "methods_agree_on_the_sign": "yes"}}, "r²SCAN+rVV10_stress": {"about": "The film's stress beyond its crystal's, as the mean of its two faces. It's positive where a face would shrink, and x is along the cell's first axis.", "surface_stress_N_per_m": {"xx": 3.5, "yy": 1.89, "xy": -1.29}}, "levels_eV": {"the_top's_vacuum_over_the_bottom's": {"r²SCAN+rVV10": 0.01, "r²SCAN": 0.01, "PBEsol": 0.01, "LDA": 0.01}, "about_the_edges": "Against the vacuum beside each face. The film's own edges are its last filled and first empty levels, wherever in the film they lie. The crystal's edges are those of the bulk, placed by the mean potential at the middle layers' cations, so they leave out surface states and confinement.", "the_film's_own_edges": {"r²SCAN+rVV10": {"top": {"ionisation_energy": 7.63, "electron_affinity": 3.9}, "bottom": {"ionisation_energy": 7.63, "electron_affinity": 3.9}, "gap": 3.73}, "one-shot HSE06": {"top": {"ionisation_energy": 8.31, "electron_affinity": 3.45}, "bottom": {"ionisation_energy": 8.31, "electron_affinity": 3.45}, "gap": 4.86}}, "the_crystal's_edges": {"r²SCAN+rVV10": {"top": {"ionisation_energy": 8.32, "electron_affinity": 4.05}, "bottom": {"ionisation_energy": 8.32, "electron_affinity": 4.05}, "gap": 4.27}, "one-shot HSE06": {"top": {"ionisation_energy": 9.05, "electron_affinity": 3.61}, "bottom": {"ionisation_energy": 9.05, "electron_affinity": 3.6}, "gap": 5.45}}, "change_in_the_crystal's_ionisation_energy_from_the_bare_film_as_the_faces'_mean": {"r²SCAN+rVV10": 1.04, "one-shot HSE06": 1.04, "methods_agree_on_the_sign": "yes"}}, "r²SCAN+rVV10_structure": {"about": "Coordinations are Hoppe's effective ones, with their weighted bond lengths. An anion's charge is Bader's, with its hydrogens'. A face's anions are those down to 1.2 Å under its outer layer of cations.", "space_group_within_0.05_A": "P1", "its_cut_leaves_two_like_faces": true, "the_crystal": {"coordination": 6.7, "bond_A": 2.134, "bader_charge_e": 2.66, "anions": ["4 O on 3 cations at 2.09 Å, -1.31 e", "4 O on 4 cations at 2.20 Å, -1.36 e"]}, "layers_of_cations_from_the_top": {"coordination": [6.0, 6.7, 6.7, 6.7, 5.9], "bond_A": [2.172, 2.135, 2.134, 2.135, 2.166], "bader_charge_e": [2.63, 2.66, 2.66, 2.66, 2.63]}, "spacings_between_them_A": [2.828, 2.822, 2.822, 2.827], "their_changes_from_the_crystal's_percent": [0.1, -0.1, -0.1, 0.1], "each_face's_anions_and_any_foreign_ones_inside": {"top": ["2 Cl on 2 cations at 2.68 Å, -0.68 e", "1 O on 2 cations at 1.97 Å, -1.24 e", "3 O on 3 cations at 2.15 Å, -1.33 e", "2 O on 4 cations at 2.18 Å, -1.35 e"], "bottom": ["1 Cl on 1 cation at 2.47 Å, -0.68 e", "1 Cl on 2 cations at 2.60 Å, -0.67 e", "1 O on 2 cations at 1.97 Å, -1.23 e", "3 O on 3 cations at 2.15 Å, -1.32 e", "2 O on 4 cations at 2.18 Å, -1.35 e"]}, "cell_A": [[7.295, 0.0, 0.0], [-3.13, 6.715, 0.0], [0.0, 0.0, 29.3]], "fractional_positions": {"Cl": "0.3333 0.7031 0.7615; 0.3186 0.2419 0.7577; 0.2712 0.9242 0.2392; 0.1842 0.4594 0.2385", "O": "0.9767 0.3629 0.7181; 0.5632 0.0509 0.7092; 0.9486 0.8489 0.7090; 0.5721 0.5243 0.6732; 0.1842 0.6914 0.6705; 0.1528 0.1820 0.6643; 0.8097 0.2928 0.6440; 0.7037 0.9122 0.6345; 0.3509 0.0141 0.6265; 0.8971 0.6670 0.6189; 0.2993 0.5060 0.6144; 0.5383 0.3417 0.5777; 0.9400 0.1655 0.5686; 0.4818 0.8219 0.5635; 0.1539 0.9366 0.5531; 0.0489 0.5596 0.5401; 0.7141 0.6724 0.5315; 0.2669 0.3322 0.5229; 0.6621 0.1642 0.5170; 0.9018 0.9957 0.4800; 0.2969 0.8222 0.4731; 0.8483 0.4819 0.4665; 0.5201 0.5953 0.4572; 0.4134 0.2178 0.4446; 0.0800 0.3320 0.4344; 0.6245 0.9907 0.4273; 0.0249 0.8174 0.4196; 0.2652 0.6537 0.3828; 0.6661 0.4844 0.3776; 0.2115 0.1391 0.3717; 0.8715 0.2440 0.3613; 0.7573 0.8608 0.3533; 0.4155 0.9753 0.3342; 0.3788 0.4666 0.3264; 0.9941 0.6388 0.3234; 0.6183 0.3139 0.2882; 0.0028 0.0884 0.2869; 0.5861 0.7871 0.2792", "Hf": "0.2755 0.9833 0.6962; 0.8313 0.0746 0.6916; 0.6173 0.6485 0.6009; 0.1855 0.7211 0.5963; 0.9864 0.3053 0.5037; 0.5501 0.3795 0.5016; 0.3457 0.9607 0.4067; 0.9077 0.0317 0.4052; 0.7057 0.6073 0.3128; 0.2865 0.6850 0.3052", "Zr": "0.2778 0.4739 0.6931; 0.8589 0.5498 0.6851; 0.6561 0.1252 0.5920; 0.2169 0.1955 0.5907; 0.0139 0.7775 0.4958; 0.5768 0.8511 0.4935; 0.3781 0.4349 0.4011; 0.9457 0.5065 0.3963; 0.7388 0.0802 0.3037; 0.2926 0.1708 0.3017"}}, "run_times": ["a crystal's r²SCAN+rVV10 relaxation in VASP, with steps from PET-MAD (12 atoms): 255 s on 16 vCPUs (AMD EPYC).", "a search of the faces with the learned potential PET-MAD, 5 runs (60 to 62 atoms): 207 to 643 s each on 16 vCPUs (AMD EPYC, Intel Xeon).", "a film's r²SCAN+rVV10 relaxation in VASP, with steps from PET-MAD, 9 runs (60 to 62 atoms): 554 to 2,179 s each on 16 vCPUs (AMD EPYC, Intel Xeon).", "relaxations with the learned potential PET-MAD, 4 runs (60 to 62 atoms): 35 to 81 s each on 8 vCPUs (AMD EPYC, Intel Xeon).", "a film's single points in VASP, in r²SCAN+rVV10, r²SCAN, PBEsol and the LDA, with Bader's charges by critic2, 2 runs (60 to 62 atoms): 1,154 to 1,735 s each on 16 vCPUs (AMD EPYC, Intel Xeon).", "a film's one-shot HSE06 single point in VASP, after one in r²SCAN+rVV10 (62 atoms): 941 s on 32 vCPUs (AMD EPYC).", "a crystal's single points in VASP, in r²SCAN+rVV10, r²SCAN, PBEsol and the LDA, with Bader's charges by critic2 (12 atoms): 268 s on 8 vCPUs (AMD EPYC).", "a crystal's one-shot HSE06 single point in VASP, after one in r²SCAN+rVV10, 2 runs (12 atoms): 210 to 264 s each on 8 vCPUs (AMD EPYC).", "a crystal's single points in VASP, in r²SCAN+rVV10, r²SCAN, PBEsol and the LDA, with Bader's charges by critic2 (12 atoms): 322 s on 16 vCPUs (AMD EPYC).", "a film's one-shot HSE06 single point in VASP, after one in r²SCAN+rVV10 (60 atoms): 1,545 s on 16 vCPUs (AMD EPYC).", "a molecule's r²SCAN+rVV10 relaxation in VASP, and its single points in the other functionals, 2 runs (2 to 3 atoms): 239 to 457 s each on 16 vCPUs (AMD EPYC)."]}